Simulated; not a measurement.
{"formula": "Rh2GeSb", "space_group": "Pmc2_1", "property": "plasma frequency and Fermi velocity", "method": {"name": "r²SCAN", "program": "The DFT code and BoltzTraP2 26.3.1", "known_error": "In our tests on 28 metals, its plasma frequencies missed the measured ones by 13% in the median and were mostly too high, most of all in the magnets Fe and FeSn, at 1.7 and 2.6 times the measured."}, "notes": ["BoltzTraP2 interpolated the bands from 252 irreducible k-points. The sums over the Fermi surface are at 300 K, without spin–orbit coupling. The plasma frequency is Drude's, unscreened. All electrons are taken to have one mean free path λ, which isn't calculated. Correlations that make electrons heavier are left out."], "structure": {"cell": {"a": 3.705, "b": 6.448, "c": 5.701}, "sites": [["Rh", "2a", 0, 0.0697, 0], ["Rh", "2b", 0.5, 0.4627, 0.0103], ["Ge", "2a", 0, 0.3474, 0.7163], ["Sb", "2b", 0.5, 0.1655, 0.3215]], "relaxed_in": "r²SCAN", "starting_structure": "a calculated one from the Open Quantum Materials Database"}, "values": {"plasma_frequency_eV": 3.63, "rms_fermi_velocity_1e5_m_per_s": 7.73, "resistivity_times_mean_free_path_1e-16_ohm_m2": 29.1, "lowest_plasma_frequency_eV": 2.66, "highest_plasma_frequency_eV": 4.97, "resistivity_times_mean_free_path_along_best_axis_1e-16_ohm_m2": 15.5, "resistivity_times_mean_free_path_along_worst_axis_1e-16_ohm_m2": 57.3}, "ground_state": {"method": "r²SCAN", "program": "dft", "energy_above_hull_meV_per_atom": 15, "magnetic_order": "none"}, "notes_on_the_results": {"notes": ["The plasma frequency is 4.97 eV along a, 2.79 along b and 2.66 along c, with a root mean square of 3.63. On their own k-mesh, these sums have 0.14 states per eV and atom at the Fermi level.", "The resistivity times λ is 15.5 × 10⁻¹⁶ Ω m² along a, 48.1 along b and 57.3 along c, with a harmonic mean of 29.1.", "The remaining notes are on the crystal's structure and ground state.", "The crystal lies 15 meV per atom above another structure of this formula, one built by analogy with a form of Rh₂GeP, in space group P2_1/c."]}, "run_times": {"this_property": ["r²SCAN single point with band energies (8 atoms, 320 k-points, bands at 105 k-points): 31 s on 4 vCPUs (AMD EPYC).", "r²SCAN single point with band energies, 2 runs (8 atoms, 320 k-points): 15 s (bands at 252 k-points) and 17 s (bands at 320 k-points) on 16 vCPUs (AMD EPYC).", "BoltzTraP2, band interpolation and Boltzmann transport, 2 runs (8 atoms, 5 bands): 5 s (105 irreducible k-points) and 5 s (252 irreducible k-points) on 4 vCPUs (Intel Xeon).", "Together these used 11 vCPU-minutes."]}}